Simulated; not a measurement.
{"formula": "MnAmO3", "space_group": "Pnma", "property": "band gap", "method": {"name": "HSE06, without phonons or spin–orbit coupling", "program": "our DFT code", "known_error": "We have no test on such magnets, and in our tests on four magnetic dioxides of actinides HSE06 missed the measured gap by 0.3 eV on average."}, "notes": ["With americium this gap may depend on the code: in our one test, of its diiodide, VASP's was 0.4 eV narrower than our DFT code's.", "HSE06 can hold up moments and open a false gap in a compound that is really a metal, as many with one d electron or a mixed valence are.", "HSE06 with spin–orbit coupling isn't set up here for magnets.", "Spin–orbit coupling, which is left out, splits a partly filled f shell, and may change this gap markedly.", "The remaining notes are on the crystal's structure and ground state.", "Nearly all the compounds of Am from which the hull is built are copies of like elements' compounds, so a missing competing phase is likelier than usual.", "A partly filled 5f shell has several states in r²SCAN, and a calculation can end in one that is up to 0.1 eV per atom above the lowest, with another gap and another ranking of the magnetic orders. An order of the 5f electrons can distort a crystal far more here than it really does: in our tests it strained a cubic one by 3.5%. In our tests against measurement, r²SCAN bound trivalent americium too weakly, by about 0.8 eV for each Am atom, and tetravalent by 0.4. So it can make americium divalent where it really isn't.", "The ground state's moments on americium are the spins alone, without the orbital moments that spin–orbit coupling brings. In trivalent americium, the usual kind, the orbital moment cancels the spin, so americium may really have no moment.", "r²SCAN puts the filled 5f levels of americium too high and the empty ones too low, which can close a gap, and then makes its magnetic order unreliable.", "r²SCAN+U can choose the wrong magnetic order, or give one to a crystal that really has none."], "caution": "The crystal's structure or ground state is in some doubt; see the notes after the results.", "structure": {"cell": {"a": 5.845, "b": 7.555, "c": 5.413}, "sites": [["Mn", "4a", 0, 0, 0], ["Am", "4c", 0.0648, 0.25, 0.4924], ["O", "4c", 0.4742, 0.25, 0.5866], ["O", "8d", 0.1731, 0.5403, 0.704]], "relaxed_in": "r²SCAN+U (U = 1.7 eV on Mn)", "starting_structure": "a guess, made by putting other elements into another crystal's structure, with its cell estimated from like compounds, by learned potentials and a fit to DFT's volumes"}, "values": {"band_gap_eV": 1.69, "gap_type": "direct", "valence_top_at": "Γ", "conduction_bottom_at": "Γ", "least_direct_gap_eV": 1.69, "band_gap_with_spin_orbit_eV": null, "sizes_of_the_largest_moments_within_atomic_spheres_μB": {"Am": 5.42, "Mn": 3.32}}, "ground_state": {"method": "r²SCAN+U", "program": "our DFT code", "energy_above_hull_meV_per_atom": 14, "band_gap_eV": 0.0, "band_gap_with_spin_orbit_eV": 0.0, "magnetic_order": "ferrimagnetic", "kind_of_order_is_decided_in_this_method": false}, "notes_on_the_results": {"notes": ["Both edges belong to the minority spin.", "The structure was relaxed as a metal's, since r²SCAN+U leaves it no gap.", "The remaining notes are on the crystal's structure and ground state.", "The crystal's relaxation began in space group P2_1/c with 20 atoms in the primitive cell, and ended within 0.03 Å of the higher symmetry of space group Pnma.", "The crystal comes out as a metal with its U, which suits insulators: a U favours moments, and an order of charges or orbitals that would open a gap can be missed.", "Spin–orbit coupling takes the ground state's density of states at the Fermi level from 0.07 to 0.23 per eV per atom."]}, "run_times": {"this_property": ["Our DFT code, HSE06 single point, 2 runs (20 atoms, 64 k-points, spin-polarised): 8.2 to 12 min each on 16 vCPUs (Intel Xeon).", "Our DFT code, PBEsol+U single point, 2 runs (20 atoms, 12 k-points, spin-polarised): 27 to 47 s each on 4 vCPUs (Intel Xeon).", "Our DFT code, PBEsol+U search for the lowest filling of the orbitals (20 atoms, 12 k-points, spin-polarised, light settings): 2.4 min on 4 vCPUs (Intel Xeon).", "Our DFT code, HSE06 single point with band energies (20 atoms, 64 k-points, bands at 5 k-points, spin-polarised): 16 min on 16 vCPUs (Intel Xeon).", "Together these used 9.7 vCPU-hours."]}}